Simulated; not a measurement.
{"formula": "SrCa2PdN", "space_group": "P4/mmm", "property": "orbital make-up of the electronic states", "method": {"name": "r²SCAN, with Löwdin's projections of the states", "program": "our DFT code", "known_error": "In our tests on 61 crystals, our DFT code and VASP agreed within 0.05 eV on a centre and 1 point on a share nine times in ten, but another choice of orbitals often changes a share by 10 to 60% of itself, and typically moves a centre by 0.1 eV, or by 0.3 for an early metal's d and 0.7 for a metal's p."}, "notes": ["Our DFT code projects the states on free atoms' orbitals, made orthogonal by Löwdin's method, and our own script averages over energy, so counts and shares are approximate.", "A shell's centre is the mean energy of the middle 80% of its filled states, over all its element's atoms, and its marks are the means around their 10% and 90% points. Its count includes its share of the bonds, so a formally empty shell has one too.", "What a shell has below the lowest energy that is counted, as in the 2s bands of N, O and F, is left out, so its count can be short.", "Energies are from the Fermi level, and states are counted down to −12 eV. A shell may have gaps between its marks, so its centre is a mean and needn't be a level. Weight in a distant band can pull a mark far out, and the centre too.", "Densities of states are of both spins, and are converged to about 5%, except beside narrow peaks and in dips. Those at the Fermi level are averaged over about 0.1 eV, so beside a steep edge they take in its tail.", "The rest of the states lies in shells that aren't named, such as most elements' outer s, or in no orbital, as between the atoms. Most metals' empty p shells aren't projected on, so their neighbours' counts and shares take in part of that weight.", "The empty d shells of Sr and Ca are projected on for the shares, and not for the counts.", "The d shells of Sr and Ca are wide enough to take in part of the neighbours' states, so their weight at the Fermi level can be too high."], "structure": {"cell": {"a": 4.757, "c": 5.2}, "sites": [["Sr", "1a", 0, 0, 0], ["Ca", "2e", 0, 0.5, 0.5], ["Pd", "1c", 0.5, 0.5, 0], ["N", "1b", 0, 0, 0.5]], "relaxed_in": "r²SCAN", "starting_structure": "a calculated one from the Alexandria database"}, "values": {"filled_shells": {"Pd 4d": {"electrons_per_atom": 9.8, "centre_eV": -2.39, "lower_mark_eV": -2.7, "upper_mark_eV": -2.1}, "N 2p": {"electrons_per_atom": 4.9, "centre_eV": -1.99, "lower_mark_eV": -3.0, "upper_mark_eV": -1.3}}, "states_at_the_fermi_level_per_eV_per_atom": 0.42, "mean_states_per_eV_per_atom_in_ranges_from_the_fermi_level": {"−1.5 to 0 eV": 0.31, "−0.3 to 0 eV": 0.37, "0 to 0.3 eV": 0.48, "0 to 1.5 eV": 0.54}, "shares_at_the_fermi_level_percent": {"Ca 3d": 29, "Sr 4d": 23, "N 2p": 7, "Pd 4d": 3, "the rest": 39}, "states_at_the_fermi_level_per_eV_per_atom_of_its_element": {"Sr 4d": 0.48, "Ca 3d": 0.31, "Pd 4d": 0.058, "N 2p": 0.14}}, "ground_state": {"method": "r²SCAN", "program": "our DFT code", "energy_above_hull_meV_per_atom": 108, "magnetic_order": "none"}, "notes_on_the_results": {"notes": ["Within 1.5 eV of the Fermi level the density of states, per eV and atom and averaged over about 0.1 eV, is highest (0.91) at the lower end of that range. Within 1.5 eV of the Fermi level it is lowest (0.041) at −0.95 eV."]}, "run_times": {"this_property": ["Our DFT code, r²SCAN single point with density of states, 2 runs (5 atoms, 448 k-points, 2,548-point k-mesh for the density of states): 19 s each on 4 vCPUs.", "Of these, the runs added for the analysis of the shells (methods run: r²SCAN) used 76 vCPU-seconds.", "Of these, the runs added for the analysis of the Fermi level (methods run: r²SCAN) used 76 vCPU-seconds.", "A calculation may also rest on runs that weren't added for it."]}}